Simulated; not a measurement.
{"formula": "Ni2Si", "space_group": "Pnma", "property": "electric field gradients and quadrupole couplings", "method": {"name": "r²SCAN", "program": "our DFT code", "known_error": "In our tests on 74 crystals, 83 quadrupole couplings of various elements lay typically 10% from the measured ones, and within 25% four times in five, though small ones can be far off."}, "notes": ["The gradients are for atoms at rest. Vzz is the tensor's principal value of largest size. A coupling is the size of eQVzz/h, for the isotope's tabulated quadrupole moment Q (Stone, IAEA, INDC(NDS)-0833, 2021). A site's number counts its element's sites in the structure's order."], "caution": "Some of these results are doubtful; see the notes after them.", "structure": {"cell": {"a": 4.935, "b": 3.698, "c": 7.006}, "sites": [["Ni", "4c", 0.042, 0.25, 0.2058], ["Ni", "4c", 0.1707, 0.25, 0.56], ["Si", "4c", 0.2102, 0.25, 0.8857]], "relaxed_in": "r²SCAN", "starting_structure": "a measured one from the Crystallography Open Database"}, "values": {"sites": {"Ni1": {"Vzz_1e21_V_per_m2": -2.35, "asymmetry": 0.81, "Vzz_axis": "towards a neighbouring Ni", "isotope": "61Ni", "quadrupole_coupling_size_MHz": 9.2, "highest_NQR_line_MHz": 5.08}, "Ni2": {"Vzz_1e21_V_per_m2": 1.17, "asymmetry": 0.3, "Vzz_axis": "at 62° to its shortest bond (to Si)", "isotope": "61Ni", "quadrupole_coupling_size_MHz": 4.58, "highest_NQR_line_MHz": 2.33}, "Si": {"Vzz_1e21_V_per_m2": 3.06, "asymmetry": 0.27}}}, "ground_state": {"method": "r²SCAN", "program": "our DFT code", "energy_above_hull_meV_per_atom": 0, "magnetic_order": "none"}, "notes_on_the_results": {"notes": ["By Löwdin's projections, Ni1's d orbitals hold 8.92 electrons, and dxy + dx²−y² − (dxz + dyz)/2 − dz² is −0.02, with z along the axis of Vzz; Ni2's d orbitals hold 8.92 electrons, and dxy + dx²−y² − (dxz + dyz)/2 − dz² is +0.01, with z along the axis of Vzz. These counts move charge from anions to cations, so they compare only between sites with like neighbours, and to about 0.03 electron. A positive imbalance makes Vzz more positive, but uneven p orbitals, which aren't counted, often outweigh it.", "The gradient at Ni1 and Ni2 is less sure than the known error says. In our repeats of gradients over 0.3 × 10²¹ V/m² that passed our other checks, our DFT code's and VASP's sizes differed by over a quarter at 17 of 48 sites of Ni and 12 of 44 of Ir, against 4% of all others.", "At Si, a coarser mesh of k-points may change the gradient by up to a quarter, or by 0.04 × 10²¹ V/m² where it is small.", "Where the asymmetry is near 1, Vzz's sign and axis say little."]}, "run_times": {"this_property": ["Our DFT code, r²SCAN single point with electric field gradients (12 atoms, 1,456 k-points): 25 s on 16 vCPUs (Intel Xeon).", "Our DFT code, r²SCAN single point with electric field gradients (12 atoms, 700 k-points): 27 s on 4 vCPUs (Intel Xeon).", "Our DFT code, r²SCAN single point (12 atoms, 700 k-points): 37 s on 4 vCPUs (AMD EPYC).", "Together these used 11 vCPU-minutes."]}}